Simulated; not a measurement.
{"formula": "Sc3CoIr2", "space_group": "P-3m1", "property": "magnetic moments under pressure", "method": {"name": "r²SCAN, from cells of slightly less and more volume with the shape and atoms relaxed, at 0 K", "program": "dft", "known_error": "In our tests of r²SCAN on three strongly magnetic metals, the net moment's fall with pressure was within 12% of the measured one in two of them, but three times too small in YFe₂, and in 29 crystals whose d ln m/d ln V was 1 or more, another meta-GGA found no magnetic order in half, and typically differed by a factor of two in the rest."}, "notes": ["The values leave out spin–orbit coupling.", "The remaining notes are on the crystal's structure and ground state.", "r²SCAN can give a metal moments that are too large, or that the real one lacks, and can choose the wrong order."], "values": {"log_moment_slope_with_log_volume": 1.39, "hydrostatic_bulk_modulus_GPa": 150}, "structure": {"cell": {"a": 4.519, "c": 11.074}, "sites": [["Sc", "2c", 0, 0, 0.2479], ["Sc", "2d", "1/3", "2/3", 0.0828], ["Sc", "2d", "1/3", "2/3", 0.585], ["Co", "2d", "1/3", "2/3", 0.8329], ["Ir", "1a", 0, 0, 0], ["Ir", "1b", 0, 0, 0.5], ["Ir", "2d", "1/3", "2/3", 0.3314]], "relaxed_in": "r²SCAN", "starting_structure": "a guess, made by putting other elements into another crystal's structure, and relaxing or resizing it with learned potentials"}, "ground_state": {"method": "r²SCAN", "program": "dft", "energy_above_hull_meV_per_atom": 0, "magnetic_order": "antiferromagnetic"}, "notes_on_the_results": {"notes": ["With 2% less and more volume (steps of 0.02 in ln V), and the shape and atoms relaxed, in the same magnetic order, the pressure changes by +3.13 and −2.88 GPa, which is a bulk modulus of 150 GPa. Each 1% of volume changes a by 0.33% and c by 0.34%.", "The integral of the spin density's size, which is 0.38 μB per atom, changes by −2.82% when squeezed and by +2.75% when stretched, so d ln m/d ln V is 1.39."]}, "run_times": {"this_property": ["r²SCAN relaxation in a fixed cell, 7 runs (24 atoms, 240 k-points, spin-polarised): from 57 s to 5.2 min (both of those: 3 steps) on 16 vCPUs, summing to 17 min."]}}